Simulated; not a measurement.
{"formula": "C12H18N4O", "space_group": "P-1", "property": "electric field gradients and quadrupole couplings", "method": {"name": "r²SCAN+rVV10", "program": "dft", "known_error": "In our tests on 74 crystals, 83 quadrupole couplings of various elements lay typically 10% from the measured ones, and within 25% four times in five, though small ones can be far off."}, "notes": ["The gradients are for atoms at rest. Vzz is the tensor's principal value of largest size. A coupling is the size of eQVzz/h, for the isotope's tabulated quadrupole moment Q (Stone, IAEA, INDC(NDS)-0833, 2021). A site's number counts its element's sites in the structure's order.", "Our tests had no ²H, and no ¹⁴N in a molecule. Where water or a CH₃, NH₃ or NH₄ group turns, a measured coupling is an average, and can be far smaller.", "The remaining notes are on the crystal's structure and ground state.", "In a crystal of molecules, the gap in r²SCAN+rVV10 was typically 35 to 45% narrower than by G₀W₀ in our tests."], "caution": "Some of these results are doubtful; see the notes after them.", "values": {"sites": {"C1": {"Vzz_1e21_V_per_m2": -3.41, "asymmetry": 0.83}, "C2": {"Vzz_1e21_V_per_m2": 2.96, "asymmetry": 0.61}, "C3": {"Vzz_1e21_V_per_m2": 1.86, "asymmetry": 0.78}, "C4": {"Vzz_1e21_V_per_m2": -2.47, "asymmetry": 0.04}, "C5": {"Vzz_1e21_V_per_m2": 0.82, "asymmetry": 0.85}, "C6": {"Vzz_1e21_V_per_m2": 0.97, "asymmetry": 0.5}, "C7": {"Vzz_1e21_V_per_m2": 1.16, "asymmetry": 0.11}, "C8": {"Vzz_1e21_V_per_m2": 1.98, "asymmetry": 0.91}, "C9": {"Vzz_1e21_V_per_m2": -2.58, "asymmetry": 0.07}, "C10": {"Vzz_1e21_V_per_m2": 0.95, "asymmetry": 0.69}, "C11": {"Vzz_1e21_V_per_m2": 1.13, "asymmetry": 0.57}, "C12": {"Vzz_1e21_V_per_m2": 1.03, "asymmetry": 0.2}, "H1": {"Vzz_1e21_V_per_m2": 2.66, "asymmetry": 0.05, "isotope": "2H", "quadrupole_coupling_size_MHz": 0.184, "highest_NQR_line_MHz": 0.14}, "H2": {"Vzz_1e21_V_per_m2": 2.76, "asymmetry": 0.19, "isotope": "2H", "quadrupole_coupling_size_MHz": 0.191, "highest_NQR_line_MHz": 0.152}, "H3": {"Vzz_1e21_V_per_m2": 2.74, "asymmetry": 0.03, "isotope": "2H", "quadrupole_coupling_size_MHz": 0.189, "highest_NQR_line_MHz": 0.143}, "H4": {"Vzz_1e21_V_per_m2": 2.53, "asymmetry": 0.05, "isotope": "2H", "quadrupole_coupling_size_MHz": 0.175, "highest_NQR_line_MHz": 0.133}, "H5": {"Vzz_1e21_V_per_m2": 2.75, "asymmetry": 0.03, "isotope": "2H", "quadrupole_coupling_size_MHz": 0.19, "highest_NQR_line_MHz": 0.144}, "H6": {"Vzz_1e21_V_per_m2": 2.74, "asymmetry": 0.03, "isotope": "2H", "quadrupole_coupling_size_MHz": 0.189, "highest_NQR_line_MHz": 0.143}, "H7": {"Vzz_1e21_V_per_m2": 2.74, "asymmetry": 0.05, "isotope": "2H", "quadrupole_coupling_size_MHz": 0.189, "highest_NQR_line_MHz": 0.144}, "H8": {"Vzz_1e21_V_per_m2": 2.74, "asymmetry": 0.04, "isotope": "2H", "quadrupole_coupling_size_MHz": 0.19, "highest_NQR_line_MHz": 0.144}, "H9": {"Vzz_1e21_V_per_m2": 2.79, "asymmetry": 0.05, "isotope": "2H", "quadrupole_coupling_size_MHz": 0.193, "highest_NQR_line_MHz": 0.147}, "H10": {"Vzz_1e21_V_per_m2": 2.77, "asymmetry": 0.04, "isotope": "2H", "quadrupole_coupling_size_MHz": 0.191, "highest_NQR_line_MHz": 0.145}, "H11": {"Vzz_1e21_V_per_m2": 2.81, "asymmetry": 0.03, "isotope": "2H", "quadrupole_coupling_size_MHz": 0.194, "highest_NQR_line_MHz": 0.147}, "H12": {"Vzz_1e21_V_per_m2": 3.03, "asymmetry": 0.07, "isotope": "2H", "quadrupole_coupling_size_MHz": 0.209, "highest_NQR_line_MHz": 0.161}, "H13": {"Vzz_1e21_V_per_m2": 2.81, "asymmetry": 0.03, "isotope": "2H", "quadrupole_coupling_size_MHz": 0.194, "highest_NQR_line_MHz": 0.147}, "H14": {"Vzz_1e21_V_per_m2": 2.79, "asymmetry": 0.04, "isotope": "2H", "quadrupole_coupling_size_MHz": 0.193, "highest_NQR_line_MHz": 0.147}, "H15": {"Vzz_1e21_V_per_m2": 2.81, "asymmetry": 0.03, "isotope": "2H", "quadrupole_coupling_size_MHz": 0.194, "highest_NQR_line_MHz": 0.147}, "H16": {"Vzz_1e21_V_per_m2": 3.01, "asymmetry": 0.07, "isotope": "2H", "quadrupole_coupling_size_MHz": 0.208, "highest_NQR_line_MHz": 0.16}, "H17": {"Vzz_1e21_V_per_m2": 2.78, "asymmetry": 0.03, "isotope": "2H", "quadrupole_coupling_size_MHz": 0.192, "highest_NQR_line_MHz": 0.146}, "H18": {"Vzz_1e21_V_per_m2": 2.73, "asymmetry": 0.03, "isotope": "2H", "quadrupole_coupling_size_MHz": 0.189, "highest_NQR_line_MHz": 0.143}, "O": {"Vzz_1e21_V_per_m2": 16.2, "asymmetry": 0.92, "isotope": "17O", "quadrupole_coupling_size_MHz": 10.0, "highest_NQR_line_MHz": 2.69}, "N1": {"Vzz_1e21_V_per_m2": 8.48, "asymmetry": 0.99, "isotope": "14N", "quadrupole_coupling_size_MHz": 4.19, "highest_NQR_line_MHz": 4.18}, "N2": {"Vzz_1e21_V_per_m2": -7.85, "asymmetry": 0.34, "Vzz_axis": "at 90° to its shortest bond (to N)", "isotope": "14N", "quadrupole_coupling_size_MHz": 3.88, "highest_NQR_line_MHz": 3.24}, "N3": {"Vzz_1e21_V_per_m2": 8.25, "asymmetry": 0.73, "Vzz_axis": "at 56° to its shortest bond (to C)", "isotope": "14N", "quadrupole_coupling_size_MHz": 4.08, "highest_NQR_line_MHz": 3.8}, "N4": {"Vzz_1e21_V_per_m2": -7.88, "asymmetry": 0.4, "Vzz_axis": "at 88° to its shortest bond (to C)", "isotope": "14N", "quadrupole_coupling_size_MHz": 3.9, "highest_NQR_line_MHz": 3.31}}}, "structure": {"cell": {"a": 7.309, "b": 8.593, "c": 10.692, "alpha": 99.48, "beta": 104.81, "gamma": 112.24}, "sites": [["C", "2i", 0.0182, 0.1681, 0.3622], ["C", "2i", 0.0915, 0.3151, 0.4923], ["C", "2i", 0.1706, 0.6417, 0.8764], ["C", "2i", 0.1809, 0.9055, 0.8845], ["C", "2i", 0.1939, 0.4875, 0.9104], ["C", "2i", 0.2131, 0.0907, 0.9184], ["C", "2i", 0.2434, 0.8111, 0.9641], ["C", "2i", 0.3386, 0.954, 0.332], ["C", "2i", 0.3531, 0.2123, 0.311], ["C", "2i", 0.3723, 0.7938, 0.332], ["C", "2i", 0.3998, 0.3839, 0.2824], ["C", "2i", 0.4554, 0.1067, 0.3022], ["H", "2i", 0.0416, 0.657, 0.5041], ["H", "2i", 0.0437, 0.1814, 0.6195], ["H", "2i", 0.0663, 0.1002, 0.9133], ["H", "2i", 0.0982, 0.9514, 0.6291], ["H", "2i", 0.0704, 0.4144, 0.9472], ["H", "2i", 0.1837, 0.398, 0.8211], ["H", "2i", 0.2161, 0.4359, 0.4923], ["H", "2i", 0.2736, 0.158, 0.8488], ["H", "2i", 0.2619, 0.7048, 0.3691], ["H", "2i", 0.2751, 0.3727, 0.1941], ["H", "2i", 0.3267, 0.1609, 0.0206], ["H", "2i", 0.3325, 0.861, 0.0709], ["H", "2i", 0.3452, 0.5295, 0.9901], ["H", "2i", 0.345, 0.7212, 0.2295], ["H", "2i", 0.4148, 0.485, 0.3663], ["H", "2i", 0.405, 0.8621, 0.7246], ["H", "2i", 0.4516, 0.569, 0.7361], ["H", "2i", 0.4667, 0.1741, 0.6065], ["O", "2i", 0.169, 0.2627, 0.6038], ["N", "2i", 0.069, 0.6304, 0.75], ["N", "2i", 0.0768, 0.7923, 0.757], ["N", "2i", 0.175, 0.9653, 0.3586], ["N", "2i", 0.1858, 0.123, 0.3462]], "relaxed_in": "r²SCAN+rVV10", "starting_structure": "a measured one from the Crystallography Open Database"}, "ground_state": {"method": "r²SCAN+rVV10", "program": "dft", "energy_above_hull_meV_per_atom": 176, "magnetic_order": "none"}, "notes_on_the_results": {"notes": ["By Löwdin's projections, N1's p orbital along the axis of Vzz holds 0.98 electrons, and the two across it 1.41 each on average; N3's p orbital along the axis of Vzz holds 0.99 electrons, and the two across it 1.41 each on average; N4's p orbital along the axis of Vzz holds 1.51 electrons, and the two across it 1.13 each on average. These counts move charge from anions to cations, so they compare only between sites with like neighbours, and to about 0.03 electron. In our tests such counts followed large changes of a gradient, but not always those of about 10%.", "Where the asymmetry is near 1, Vzz's sign and axis say little."]}, "run_times": {"this_property": ["r²SCAN+rVV10 single point with electric field gradients (70 atoms, 75 k-points): 46 s on 16 vCPUs (Intel Xeon).", "r²SCAN+rVV10 single point (70 atoms, 75 k-points): 29 s on 16 vCPUs (AMD EPYC).", "Together these used 20 vCPU-minutes."]}}